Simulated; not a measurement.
{"formula": "TaV2Sb", "space_group": "Ama2", "property": "orbital make-up of the electronic states", "method": {"name": "r²SCAN, with Löwdin's projections of the states", "program": "our DFT code", "known_error": "In our tests on 61 crystals, our DFT code and VASP agreed within 0.05 eV on a centre and 1 point on a share nine times in ten, but another choice of orbitals often changes a share by 10 to 60% of itself, and typically moves a centre by 0.1 eV, or by 0.3 for an early metal's d and 0.7 for a metal's p."}, "notes": ["Our DFT code projects the states on free atoms' orbitals, made orthogonal by Löwdin's method, and our own script averages over energy, so counts and shares are approximate.", "A shell's centre is the mean energy of the middle 80% of its filled states, over all its element's atoms, and its marks are the means around their 10% and 90% points. Its count includes its share of the bonds, so a formally empty shell has one too.", "Energies are from the Fermi level, and states are counted down to −17 eV. A shell may have gaps between its marks, so its centre is a mean and needn't be a level. Weight in a distant band can pull a mark far out, and the centre too.", "Densities of states are of both spins, and are converged to about 5%, except beside narrow peaks and in dips. Those at the Fermi level are averaged over about 0.1 eV, so beside a steep edge they take in its tail.", "The rest of the states lies in shells that aren't named, such as most elements' outer s, or in no orbital, as between the atoms. Most metals' empty p shells aren't projected on, so their neighbours' counts and shares take in part of that weight.", "These states are calculated without spin–orbit coupling, which would split Sb 5p and Ta 5d."], "caution": "The crystal's structure or ground state is in some doubt; see the notes after the results.", "values": {"filled_shells": {"Ta 5d": {"electrons_per_atom": 4.3, "centre_eV": -2.2, "lower_mark_eV": -5.5, "upper_mark_eV": -0.5}, "V 3d": {"electrons_per_atom": 4.1, "centre_eV": -1.45, "lower_mark_eV": -3.9, "upper_mark_eV": -0.3}, "Sb 5s": {"electrons_per_atom": 1.4, "centre_eV": -10.98, "lower_mark_eV": -11.6, "upper_mark_eV": -8.3}, "Sb 5p": {"electrons_per_atom": 3.6, "centre_eV": -4.56, "lower_mark_eV": -6.2, "upper_mark_eV": -2.2}}, "states_at_the_fermi_level_per_eV_per_atom": 0.39, "mean_states_per_eV_per_atom_in_ranges_from_the_fermi_level": {"−1.5 to 0 eV": 1.12, "−0.3 to 0 eV": 0.77, "0 to 0.3 eV": 0.34, "0 to 1.5 eV": 0.67}, "shares_at_the_fermi_level_percent": {"V 3d": 76, "Ta 5d": 18, "Sb 5p": 1, "the rest": 5}, "states_at_the_fermi_level_per_eV_per_atom_of_its_element": {"Ta 5d": 0.29, "V 3d": 0.59, "Sb 5s": 0.002, "Sb 5p": 0.018}}, "structure": {"cell": {"a": 5.017, "b": 7.118, "c": 7.189}, "sites": [["Ta", "4b", 0.25, 0.1227, 0], ["V", "4a", 0, 0, 0.3627], ["V", "4b", 0.25, 0.3694, 0.2542], ["Sb", "4b", 0.25, 0.2354, 0.6214]], "relaxed_in": "r²SCAN", "starting_structure": "a calculated one from the Open Quantum Materials Database"}, "ground_state": {"method": "r²SCAN", "program": "our DFT code", "energy_above_hull_meV_per_atom": 35, "magnetic_order": "antiferromagnetic", "kind_of_order_is_decided_in_this_method": false}, "notes_on_the_results": {"notes": ["Within 1.5 eV of the Fermi level the density of states, per eV and atom and averaged over about 0.1 eV, is highest (1.52) at −0.50 eV. It stays above half of that from −2.43 to −0.18 eV, which reaches beyond those 1.5 eV. Within 1.5 eV of the Fermi level it is lowest (0.31) at +0.10 eV.", "The remaining notes are on the crystal's structure and ground state.", "The magnetic order is undecided, since the lowest states are too close to rank with confidence. DFT often gives a metal weak moments that the real one lacks, so this one's may not be real."]}, "run_times": {"this_property": ["Our DFT code, r²SCAN single point with density of states (8 atoms, 7×7×7 k-mesh, 13×13×13 k-mesh for the density of states, spin-polarised): 2.6 min on 16 vCPUs (AMD EPYC)."]}}